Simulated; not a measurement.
{"material": "amorphous Zn₆₆In₁₇W₁₇ oxide", "family": "amorphous oxide semiconductors", "design": {"base": "Zn", "second": "W", "second_percent": 17, "third": "In", "third_percent": 17, "fourth": null, "fourth_percent": 0}, "nominal_atomic_percent": {"In": 7.01, "O": 58.76, "W": 7.01, "Zn": 27.22}, "method": "One cell of this glass, which learned potentials quenched from the melt and DFT then relaxed. One cell's values scatter about the glass's. Springs kept the hot anions from pairing. So fast a quench leaves more disorder than a real glass has, and the composition may really crystallise or unmix. VASP then calculated the cells in r²SCAN+rVV10 at one k-point, without spin. A cell counts as relaxed if no force is over 0.15 eV/Å. A learned potential proposes how the ions follow a strain or a field, and directions in which it slides are pinned. That can leave one cell's modulus a fifth too high. The moduli are Voigt's averages, an upper bound. Neighbours are counted within 1.32 times the cation's usual distance to its three nearest anions, and their means are over the cations. The mean bond length averages each kind of bond's median. The formation energy is from the elements' crystals and molecules, whose runs had their own cutoff and k-meshes, with no correction. The electrons' responses are plain r²SCAN's. The spectrum is of independent electrons on a finer mesh, with the empty bands raised by HSE06's shift. Tauc's line is fitted where α is 30,000 to 200,000 per cm, and no gap is given where it ends well below the cells' lowest transitions. The index is at 633 nm, from ε∞ in a finite field, with that spectrum's dispersion.", "check_against_measurements": {"summary": "Against measurements on dense films and bulk glasses of oxides and oxynitrides, this method's mean error, and its root-mean-square error in a change, were: density 1% low and 5% (45 cases); Young's modulus 18% low and 21% (29 cases); index 1% high and 3% (34 cases); dielectric constant κ 3% low and 37% (76 cases); Tauc gap 13% low and 23% (31 cases, and 1 with no value). Over amorphous materials of all sorts, they were 1% high and 2% for 50 bond lengths, and 1% high and 13% for 53 coordination numbers. No formation energy or thermal conductivity was compared.", "properties": {"density": {"bar": "met", "least_change_taken_as_resolved": "12%"}, "Young's modulus": {"bar": "missed, with an error in a change of 21% (23% among films), against a bar of 11% and 64% for predicting no change", "least_change_taken_as_resolved": "26%"}, "refractive index": {"bar": "missed, with an error in a change of 4.1% among films, against a bar of 3.5% and 19% for predicting no change", "least_change_taken_as_resolved": "7%"}, "dielectric constant κ": {"bar": "missed, with an error in a change of 37% (45% among films), against a bar of 15% and 90% for predicting no change", "least_change_taken_as_resolved": "57%"}, "mean bond length": {"bar": "missed, with an error in a change of 2.7% among films, against a bar of 2% and 22% for predicting no change", "least_change_taken_as_resolved": "4%"}, "mean coordination number": {"bar": "missed, with an error in a change of 13% (15% among films), against a bar of 10% and 69% for predicting no change", "least_change_taken_as_resolved": "17%"}}}, "atoms_in_the_cell": {"In": 8, "O": 60, "W": 7, "Zn": 27}, "density_g_per_cm3": 6.287, "youngs_modulus_gpa": 89.594, "mean_coordination": 4.738, "mean_bond_length_angstrom": 2.001, "formation_energy_ev_per_atom": -1.805, "bulk_modulus_gpa": 89.703, "shear_modulus_gpa": 33.593, "failures": [], "structure_from_the_learned_potential": {"cubic_cell_side_angstrom": 10.941, "positions_angstrom": {"In": [[1.454, 1.191, 8.717], [5.215, 2.221, 0.5], [0.154, 10.404, 0.913], [3.799, 6.26, 4.546], [4.192, 7.124, 10.027], [9.092, 6.456, 7.496], [0.783, 6.608, 10.41], [1.942, 9.407, 4.098]], "O": [[6.611, 9.663, 2.393], [3.231, 5.141, 9.752], [10.089, 6.571, 1.015], [0.468, 2.946, 4.542], [9.348, 10.858, 10.718], [0.265, 10.329, 8.272], [2.145, 4.078, 7.476], [3.491, 8.044, 3.603], [2.412, 7.628, 8.908], [3.789, 2.432, 5.364], [7.438, 8.503, 0.105], [4.728, 10.715, 4.941], [7.612, 1.12, 1.394], [1.881, 9.783, 1.971], [6.515, 1.78, 3.813], [2.779, 4.993, 2.954], [0.104, 8.684, 10.554], [5.446, 4.934, 4.301], [10.925, 10.188, 4.963], [1.161, 4.577, 0.538], [2.555, 10.831, 9.927], [3.371, 2.323, 9.107], [8.128, 3.822, 4.036], [10.467, 5.821, 9.009], [5.846, 0.544, 10.316], [5.43, 3.689, 9.802], [7.872, 4.699, 8.02], [4.286, 6.898, 6.419], [3.401, 3.123, 1.014], [0.836, 1.454, 1.367], [7.523, 6.557, 6.126], [9.705, 9.507, 2.345], [2.509, 9.662, 6.208], [10.373, 4.952, 6.394], [9.495, 3.364, 1.678], [4.938, 4.229, 7.218], [9.514, 1.877, 6.351], [7.35, 6.288, 2.568], [1.735, 1.398, 6.652], [2.271, 0.577, 4.15], [4.626, 5.577, 0.993], [5.989, 6.284, 9.099], [6.673, 2.111, 6.507], [4.76, 8.355, 0.72], [4.488, 0.683, 1.832], [10.747, 7.563, 6.389], [9.942, 5.776, 3.928], [1.837, 5.503, 5.257], [8.613, 8.078, 8.721], [8.046, 0.199, 8.258], [0.153, 2.669, 9.282], [7.894, 5.499, 10.847], [6.61, 3.422, 1.639], [0.73, 7.636, 3.886], [2.432, 6.789, 0.698], [7.923, 10.613, 5.41], [4.935, 8.873, 8.753], [9.285, 1.353, 3.45], [7.943, 2.909, 9.98], [4.203, 0.496, 7.429]], "W": [[7.997, 0.958, 6.636], [7.85, 2.345, 2.72], [3.461, 0.638, 5.833], [7.132, 4.455, 9.612], [3.676, 3.943, 8.481], [0.227, 6.305, 5.112], [2.9, 4.857, 1.203]], "Zn": [[0.225, 4.236, 8.191], [7.824, 1.004, 10.145], [5.841, 5.013, 2.364], [5.893, 6.158, 7.097], [10.881, 3.022, 0.195], [0.429, 1.09, 5.227], [2.597, 0.806, 2.123], [6.479, 7.798, 1.711], [6.716, 8.297, 9.179], [9.252, 10.359, 4.004], [3.561, 8.379, 7.326], [5.681, 0.043, 3.361], [10.925, 2.443, 2.782], [10.41, 7.737, 2.415], [3.125, 8.274, 1.737], [8.905, 7.331, 10.615], [7.478, 5.724, 4.45], [5.378, 10.164, 0.789], [9.61, 9.7, 9.17], [0.513, 9.432, 6.651], [5.584, 3.246, 5.299], [1.621, 9.264, 9.415], [4.4, 10.727, 9.213], [8.141, 10.028, 1.201], [8.878, 5.208, 1.744], [2.061, 3.422, 5.574], [9.629, 3.567, 5.21]]}}, "structure_relaxed_by_dft": {"cubic_cell_side_angstrom": 10.92, "positions_angstrom": {"In": [[1.443, 1.187, 8.703], [5.192, 2.22, 0.495], [0.186, 10.394, 0.883], [3.791, 6.256, 4.535], [4.184, 7.102, 10.014], [9.073, 6.454, 7.477], [0.785, 6.594, 10.371], [1.935, 9.396, 4.082]], "O": [[6.617, 9.64, 2.399], [3.219, 5.126, 9.752], [10.091, 6.553, 1.008], [0.463, 2.948, 4.539], [9.358, 10.86, 10.693], [0.264, 10.312, 8.248], [2.139, 4.066, 7.483], [3.506, 8.047, 3.598], [2.402, 7.584, 8.876], [3.78, 2.428, 5.361], [7.431, 8.5, 0.101], [4.746, 10.705, 4.946], [7.611, 1.106, 1.388], [1.881, 9.769, 1.965], [6.488, 1.802, 3.8], [2.747, 4.986, 2.967], [0.105, 8.662, 10.525], [5.433, 4.929, 4.298], [10.904, 10.163, 4.935], [1.15, 4.578, 0.529], [2.516, 10.8, 9.947], [3.356, 2.293, 9.113], [8.103, 3.819, 4.029], [10.435, 5.807, 8.987], [5.835, 0.544, 10.296], [5.403, 3.677, 9.794], [7.852, 4.704, 7.995], [4.291, 6.897, 6.397], [3.383, 3.107, 1.037], [0.839, 1.463, 1.36], [7.517, 6.573, 6.106], [9.711, 9.499, 2.323], [2.499, 9.648, 6.195], [10.339, 4.943, 6.372], [9.469, 3.354, 1.677], [4.932, 4.217, 7.212], [9.506, 1.855, 6.352], [7.338, 6.283, 2.562], [1.726, 1.405, 6.644], [2.276, 0.58, 4.147], [4.603, 5.581, 1.006], [5.976, 6.256, 9.093], [6.652, 2.092, 6.512], [4.762, 8.336, 0.716], [4.493, 0.683, 1.827], [10.727, 7.545, 6.374], [9.914, 5.759, 3.901], [1.848, 5.497, 5.28], [8.586, 8.073, 8.695], [8.025, 0.166, 8.254], [0.129, 2.655, 9.26], [7.89, 5.5, 10.833], [6.602, 3.419, 1.615], [0.753, 7.604, 3.874], [2.421, 6.779, 0.697], [7.899, 10.569, 5.398], [4.909, 8.852, 8.753], [9.262, 1.353, 3.452], [7.913, 2.907, 9.951], [4.182, 0.48, 7.434]], "W": [[7.979, 0.936, 6.63], [7.842, 2.352, 2.701], [3.449, 0.628, 5.826], [7.108, 4.468, 9.594], [3.676, 3.921, 8.484], [0.228, 6.281, 5.095], [2.881, 4.849, 1.209]], "Zn": [[0.205, 4.214, 8.154], [7.818, 1.011, 10.134], [5.829, 4.999, 2.365], [5.891, 6.128, 7.07], [10.842, 3.02, 0.19], [0.403, 1.091, 5.237], [2.606, 0.831, 2.113], [6.468, 7.78, 1.712], [6.7, 8.304, 9.159], [9.221, 10.325, 3.982], [3.56, 8.37, 7.303], [5.687, 0.044, 3.362], [10.915, 2.435, 2.783], [10.43, 7.738, 2.387], [3.122, 8.263, 1.727], [8.895, 7.316, 10.589], [7.474, 5.729, 4.441], [5.388, 10.14, 0.79], [9.583, 9.685, 9.148], [0.49, 9.404, 6.629], [5.584, 3.214, 5.258], [1.62, 9.228, 9.362], [4.371, 10.713, 9.214], [8.147, 10.011, 1.194], [8.884, 5.213, 1.763], [2.06, 3.423, 5.57], [9.597, 3.55, 5.208]]}}, "run_times": ["melt and quench on the learned potential PET-MAD-S 1.6 (with VASP's single points, to correct its pressure), 6 runs (97 to 104 atoms): 3,011 to 4,914 s each on 16 vCPUs (AMD EPYC).", "r²SCAN+rVV10 relaxation in VASP, 6 runs (97 to 104 atoms): 729 to 3,340 s each on 16 vCPUs (AMD EPYC, Intel Xeon).", "r²SCAN response to a field in VASP, 4 runs (97 to 104 atoms): 1,844 to 3,688 s each on 16 vCPUs (AMD EPYC, Intel Xeon).", "r²SCAN+rVV10 force constants in VASP, 4 runs (97 to 104 atoms): 1,787 to 2,818 s each on 16 vCPUs (AMD EPYC, Intel Xeon).", "r²SCAN+rVV10 elastic constants in VASP, 6 runs (97 to 104 atoms): 2,566 to 6,013 s each on 16 vCPUs (AMD EPYC, Intel Xeon).", "HSE06 levels in VASP, 4 runs (97 to 104 atoms): 258 to 716 s each on 16 vCPUs (AMD EPYC, Intel Xeon).", "r²SCAN optical spectrum in VASP, 4 runs (97 to 104 atoms): 1,383 to 2,225 s each on 16 vCPUs (AMD EPYC, Intel Xeon)."]}